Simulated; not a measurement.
{"formula": "Li4Be3(AsO4)3Cl", "space_group": "P-43n", "property": "spin–orbit splittings at the band edges", "method": {"name": "r²SCAN with spin–orbit coupling", "program": "dft", "known_error": "In our tests on 11 semiconductors with no atom heavier than tellurium, r²SCAN's split-off energies were typically 5% under the measured ones (in Carrier and Wei, arXiv:cond-mat/0403409), while its gaps are usually too narrow, and its spin splittings have had only one test against measurement (Sakano et al., arXiv:1205.3005)."}, "notes": ["The bands, and so the gap, were made self-consistent with spin–orbit coupling, with no atom moved.", "The remaining notes are on the crystal's structure and ground state.", "The gap in r²SCAN is typically 20 to 30% too narrow, by our tests."], "structure": {"cell": {"a": 8.226}, "sites": [["Li", "8e", 0.171, 0.171, 0.171], ["Be", "6c", 0.25, 0.5, 0], ["As", "6d", 0.25, 0, 0.5], ["O", "24i", 0.0948, 0.3588, 0.6356], ["Cl", "2a", 0, 0, 0]], "relaxed_in": "r²SCAN", "starting_structure": "a measured one from the Crystallography Open Database"}, "values": {"r²SCAN_gap_without_the_coupling_eV": 5.54, "r²SCAN_gap_with_the_coupling_eV": 5.51, "valence_top_at": "Γ", "conduction_bottom_at": "Γ", "valence_spin_splitting_meV": 0, "conduction_spin_splitting_meV": 0, "conduction_spin_splitting_coefficient_α_eV_Å": "under 0.05"}, "ground_state": {"method": "r²SCAN", "program": "dft", "energy_above_hull_meV_per_atom": 0, "magnetic_order": "none"}, "notes_on_the_results": {"notes": ["Without the coupling, the valence edge at Γ is a threefold level. With it, the second pair of levels there lies under 1 meV lower than the first, and the third 70 meV lower. The closest fit to one threefold level has a split-off energy of 70 meV. That doesn't count as a value, since without the coupling another level lies only 70 meV beyond it, and may be among those pairs.", "Without the coupling, the conduction edge isn't a threefold level that lies clear of the other bands, so it gets no split-off energy.", "Spins at the valence edge: the band's two branches lie within 1 meV of each other. At Γ the level is fourfold, or nearly, so no one linear coefficient describes it.", "Spins at the conduction edge: the band's two branches lie within 1 meV of each other. Near Γ they have no splitting that is linear in k, or one with a coefficient under 0.05 eV Å."]}, "run_times": {"this_property": ["r²SCAN+SOC single point with band energies (46 atoms, 3×3×3 k-mesh, with a search for the band edges over many further k-points): 1.8 min on 16 vCPUs (AMD EPYC)."]}}